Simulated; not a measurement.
{"material": "amorphous SiO₂/largely crystalline HfO₂ with an oxide layer of 50% Ge and 50% Lu, at 10.9×10¹⁴ cations/cm²", "family": "thinner and thicker dipole layers between amorphous silica and largely crystalline hafnia", "design": {"dopant": "Ge", "codopant": "Lu", "share": 50, "cations": 12}, "added_cations_1e14_per_cm2": {"Ge": 5.44, "Lu": 5.44}, "method": "Learned potentials made this structure. NEP89 quenched the two films, and PET-MAD relaxed them, and then, with every mass set to 25 u, melted the middle of the stack at 5000 K, held it at 3200 K for 4.5 ps, cooled it to 1400 K in 9 ps and then to 100 K, and relaxed it. r²SCAN at 500 eV (PAW, Γ point, dipole correction) then relaxed it for up to 12 steps, towards 0.12 eV/Å. Atoms tagged 0 stayed where the potentials put them, and those tagged 2 moved as one body. The undoped stacks' and crystalline oxides' values were calculated beforehand in the DFT code, with the same PAW files. A threshold shift is the vacuum step of a blank, which is the same stack with a layer of HfO₂, less this stack's. The blank's layer has as many cations as this one. What HSE06 adds to the blank is taken from a blank with eight. No cell was tested for whether bonds still join the silica to the hafnia.", "check_against_measurements": "At this dose the method failed its check. With La, Al and Y, mean shifts from the blank were 0.37 V off, where predicting no shift gives 0.29, though the three came out in the measured order. From the stack with no layer, which wasn't the check's zero, they were 0.20 V off. The measured values were interpolated or scaled from other doses, and the other elements and quantities are unchecked at this one. No measured shift was compared for Ge. No measured shift was compared for Lu.", "limits": "There is no silicon channel, gate metal or fixed charge, and the layer was put at the interface by hand. The potentials have no explicit long-range electrostatics. PET-MAD's energies favour large dipoles more than r²SCAN's do, so it probably exaggerates differences between layers. The slab's free faces can set its gap. The melt's height is fixed by an assumed volume for each oxide, which the added thickness mostly repeats.", "note": "This is one small glass. Its step scatters from glass to glass by 0.6 to 1.2 V, depending on the layer, so only the mean of many is a prediction. A state's shares are as the DFT code divides it among the atoms, and another division would give other shares.", "zero_of_the_shifts": "The blank only adds HfO₂ to HfO₂, which should shift nothing, yet its vacuum step lies 0.41 ± 0.05 V from that of the stack with no layer, for an unknown cause. So the zero of these shifts is unsure by about that much, and those from the blank were mostly more negative than the measured ones. This layer's mean shift is negative from the blank and positive from the stack with no layer, so the calculation doesn't show which way it moves a threshold.", "threshold_shift_of_all_cells_V": {"mean": -0.181, "standard_error": 0.082, "cells": 127, "mean_from_the_stack_with_no_layer": 0.219}, "r2SCAN": {"vacuum_step_hafnia_less_silica_eV": -0.627, "slab_gap_eV": 3.864, "highest_filled_state_shares": {"Si": 0.0, "O": 0.88, "Hf": 0.03, "Ge": 0.0, "Lu": 0.09}, "lowest_empty_state_shares": {"Si": 0.09, "O": 0.65, "Hf": 0.03, "Ge": 0.19, "Lu": 0.04}, "threshold_shift_V": -1.134, "largest_force_left_eV_per_angstrom": 0.082, "dopants": {"Ge": {"effective_coordination_number": 3.97, "oxygen_bond_angstrom": 1.751, "share_of_its_oxygens_on_Si": 0.35, "share_of_its_oxygens_on_Hf": 0.3}, "Lu": {"effective_coordination_number": 5.14, "oxygen_bond_angstrom": 2.206, "share_of_its_oxygens_on_Si": 0.43, "share_of_its_oxygens_on_Hf": 0.5}}, "Si_O_Si_bridges": 40, "oxygens_on_one_Si": 16, "O_O_bonds": 0}, "structure_from_the_learned_potentials": {"cell_angstrom": [10.5, 10.5, 30.0], "elements": "Si O O Si O O O O O O O O O O Si O O O O Si O Si O Si O O O Si O O Si O Si Si O O O O O Si O O Si Si Si Si Si O O O O O O Si Si O O O Si Si Si Si O O O O O O Si Si O O O O Hf O O Hf Hf O O Hf O O O O O Hf Hf O O Hf Hf O O Hf O O O O O Hf O O O Hf Hf Hf O O Hf O O O Hf O O O O O O O O Hf O Hf Hf Hf Hf O O O O O O O O Hf Hf Hf Hf O O O O O O O O O O O O O Ge Ge Lu Ge O Lu O O O O O Lu Lu Lu O O O O Ge Lu Ge Ge O", "tags": "100111110011010010000000101011011001100100010100000110010011110011111001221221222221111112221121211121212221121212221122112211212111221212221111111111111111111111111111111111111", "positions_angstrom": [[5.474, 5.115, 9.746], [6.033, 1.217, 6.176], [3.886, 8.082, 8.492], [3.147, 3.271, 10.818], [7.943, 3.146, 11.862], [0.637, 6.546, 11.697], [10.124, 0.411, 9.802], [6.95, 4.491, 9.958], [4.447, 2.524, 7.902], [1.002, 2.716, 5.139], [3.385, 2.504, 12.263], [6.749, 1.772, 10.193], [8.086, 0.843, 7.861], [1.731, 7.868, 9.77], [3.244, 1.565, 8.432], [6.092, 9.52, 7.708], [2.149, 4.502, 10.926], [9.304, 9.105, 7.91], [6.905, 5.936, 5.904], [1.547, 9.244, 5.743], [5.449, 5.414, 8.155], [9.769, 4.477, 8.371], [0.288, 3.91, 7.271], [2.596, 6.413, 5.866], [2.304, 0.392, 16.617], [10.462, 9.365, 5.463], [7.834, 9.897, 10.123], [6.982, 0.121, 6.878], [2.83, 7.68, 12.419], [4.607, 3.809, 10.395], [2.14, 1.703, 5.754], [10.324, 4.052, 11.927], [3.129, 7.725, 14.12], [4.805, 9.402, 8.679], [7.857, 9.764, 5.81], [8.988, 3.234, 9.188], [3.332, 1.875, 18.611], [8.753, 5.523, 7.681], [1.642, 5.239, 5.268], [2.124, 1.853, 13.208], [5.622, 3.816, 6.003], [9.032, 7.354, 5.847], [8.516, 5.862, 6.117], [1.965, 1.451, 17.802], [4.952, 2.414, 6.352], [8.983, 4.021, 12.846], [9.152, 8.893, 6.275], [4.192, 6.049, 5.846], [2.104, 0.169, 5.202], [2.278, 7.878, 5.161], [9.487, 4.816, 5.256], [2.71, 2.065, 9.848], [0.852, 9.225, 11.81], [5.515, 5.344, 6.519], [2.284, 7.912, 8.243], [5.292, 9.817, 10.181], [2.138, 6.531, 7.421], [2.01, 1.713, 7.39], [8.864, 10.319, 8.927], [1.554, 7.844, 11.395], [0.638, 5.089, 11.025], [7.724, 3.116, 10.201], [3.814, 0.082, 8.27], [1.738, 9.137, 7.346], [0.078, 5.243, 9.527], [9.426, 8.941, 17.878], [5.124, 6.37, 10.618], [1.001, 1.502, 12.074], [6.556, 0.167, 10.789], [0.465, 4.179, 5.681], [3.65, 2.209, 5.404], [3.566, 6.183, 14.394], [7.354, 10.092, 24.795], [2.107, 3.081, 24.812], [7.413, 8.448, 20.77], [2.107, 10.085, 24.8], [4.55, 6.578, 24.861], [2.335, 8.473, 20.681], [5.979, 3.081, 23.321], [9.794, 3.085, 24.858], [7.354, 3.088, 24.788], [0.734, 10.086, 23.328], [9.796, 6.588, 24.852], [9.343, 5.144, 19.9], [0.999, 10.086, 21.239], [3.097, 4.071, 16.604], [4.055, 7.958, 19.589], [7.542, 1.27, 20.632], [7.525, 4.789, 20.724], [2.106, 6.588, 24.811], [4.55, 3.076, 24.856], [0.736, 3.087, 23.337], [2.194, 4.713, 20.642], [0.91, 3.101, 20.821], [10.119, 4.836, 23.043], [4.389, 4.05, 15.003], [2.143, 8.333, 22.848], [3.488, 10.243, 20.495], [9.303, 7.829, 20.39], [6.181, 10.101, 21.237], [7.391, 8.335, 22.843], [10.064, 6.859, 18.901], [10.117, 8.337, 23.037], [0.85, 2.582, 17.493], [2.146, 4.838, 22.855], [8.649, 8.336, 24.425], [3.398, 1.328, 24.434], [2.321, 1.285, 20.727], [6.554, 6.577, 21.147], [7.392, 4.843, 22.839], [7.312, 5.137, 17.143], [4.55, 10.078, 24.859], [1.526, 6.556, 21.147], [9.796, 10.086, 24.851], [8.646, 1.336, 24.422], [7.39, 1.336, 22.837], [8.6, 3.009, 20.786], [1.083, 8.364, 19.185], [10.118, 1.339, 23.038], [4.863, 1.329, 23.037], [6.806, 8.954, 18.975], [6.027, 1.455, 19.216], [4.868, 4.832, 23.046], [3.398, 8.328, 24.434], [6.113, 3.179, 21.198], [9.872, 3.214, 19.119], [8.646, 4.836, 24.426], [10.064, 9.926, 19.461], [5.98, 10.082, 23.326], [3.47, 3.029, 20.922], [5.514, 9.797, 16.761], [2.927, 6.763, 17.424], [2.142, 1.341, 22.849], [4.866, 8.33, 23.043], [9.102, 0.113, 12.593], [7.356, 6.587, 24.805], [8.333, 6.646, 18.038], [0.737, 6.586, 23.334], [5.985, 6.582, 23.331], [3.402, 4.829, 24.439], [4.957, 3.14, 19.51], [9.088, 3.284, 14.233], [5.781, 6.647, 17.605], [10.498, 0.077, 15.015], [8.688, 10.146, 20.94], [6.861, 7.683, 13.08], [7.684, 9.872, 15.091], [9.105, 1.299, 19.089], [1.17, 5.06, 18.804], [1.216, 0.695, 19.048], [0.609, 5.456, 16.186], [8.516, 5.545, 12.972], [5.356, 4.572, 13.247], [7.698, 6.553, 15.584], [10.485, 0.199, 11.522], [8.143, 6.954, 13.94], [5.044, 10.039, 18.859], [4.322, 6.605, 18.496], [6.546, 4.372, 18.974], [0.077, 3.499, 15.672], [8.944, 3.861, 17.41], [6.232, 0.447, 12.343], [1.946, 8.446, 14.98], [3.91, 5.104, 19.46], [2.641, 0.442, 13.879], [7.427, 8.453, 17.021], [5.73, 2.599, 12.554], [5.15, 6.64, 12.671], [9.526, 8.065, 14.001], [4.477, 8.602, 14.096], [5.006, 2.116, 14.464], [1.734, 2.916, 14.32], [1.683, 10.16, 15.146], [5.557, 10.331, 14.726], [2.012, 5.302, 17.169], [9.146, 9.772, 14.159], [5.913, 4.2, 16.111]]}, "structure_after_r2SCAN": {"cell_angstrom": [10.5, 10.5, 30.0], "elements": "Si O O Si O O O O O O O O O O Si O O O O Si O Si O Si O O O Si O O Si O Si Si O O O O O Si O O Si Si Si Si Si O O O O O O Si Si O O O Si Si Si Si O O O O O O Si Si O O O O Hf O O Hf Hf O O Hf O O O O O Hf Hf O O Hf Hf O O Hf O O O O O Hf O O O Hf Hf Hf O O Hf O O O Hf O O O O O O O O Hf O Hf Hf Hf Hf O O O O O O O O Hf Hf Hf Hf O O O O O O O O O O O O O Ge Ge Lu Ge O Lu O O O O O Lu Lu Lu O O O O Ge Lu Ge Ge O", "tags": "100111110011010010000000101011011001100100010100000110010011110011111001221221222221111112221121211121212221121212221122112211212111221212221111111111111111111111111111111111111", "positions_angstrom": [[5.53, 5.153, 9.735], [6.033, 1.217, 6.176], [3.886, 8.082, 8.492], [3.165, 3.363, 10.745], [8.033, 3.177, 11.798], [0.688, 6.615, 11.693], [10.172, 0.462, 9.695], [6.992, 4.494, 9.927], [4.447, 2.524, 7.902], [1.002, 2.716, 5.139], [3.431, 2.654, 12.201], [6.775, 1.794, 10.149], [8.086, 0.843, 7.861], [1.721, 7.887, 9.747], [3.244, 1.565, 8.432], [6.092, 9.52, 7.708], [2.184, 4.607, 10.787], [9.304, 9.105, 7.91], [6.905, 5.936, 5.904], [1.547, 9.244, 5.743], [5.449, 5.414, 8.155], [9.769, 4.477, 8.371], [0.288, 3.91, 7.271], [2.596, 6.413, 5.866], [2.506, 0.619, 16.367], [10.462, 9.365, 5.463], [7.876, 9.918, 10.111], [6.982, 0.121, 6.878], [2.9, 7.774, 12.342], [4.642, 3.865, 10.346], [2.14, 1.703, 5.754], [10.408, 4.119, 11.91], [3.252, 7.818, 14.028], [4.805, 9.402, 8.679], [7.857, 9.764, 5.81], [9.02, 3.215, 9.145], [3.652, 2.13, 18.294], [8.753, 5.523, 7.681], [1.642, 5.239, 5.268], [2.179, 1.936, 13.085], [5.622, 3.816, 6.003], [9.032, 7.354, 5.847], [8.516, 5.862, 6.117], [2.257, 1.73, 17.526], [4.952, 2.414, 6.352], [9.001, 4.188, 12.724], [9.152, 8.893, 6.275], [4.192, 6.049, 5.846], [2.104, 0.169, 5.202], [2.278, 7.878, 5.161], [9.487, 4.816, 5.256], [2.734, 2.109, 9.833], [0.926, 9.331, 11.737], [5.515, 5.344, 6.519], [2.284, 7.912, 8.243], [5.32, 9.836, 10.168], [2.138, 6.531, 7.421], [2.01, 1.713, 7.39], [8.888, 10.334, 8.905], [1.593, 7.918, 11.375], [0.672, 5.175, 10.986], [7.765, 3.118, 10.158], [3.814, 0.082, 8.27], [1.738, 9.137, 7.346], [0.038, 5.3, 9.515], [9.726, 9.218, 17.57], [5.21, 6.441, 10.562], [1.091, 1.614, 11.911], [6.592, 0.186, 10.76], [0.465, 4.179, 5.681], [3.65, 2.209, 5.404], [3.709, 6.277, 14.275], [7.729, 10.396, 24.491], [2.482, 3.384, 24.508], [7.756, 8.744, 20.48], [2.482, 10.389, 24.496], [4.925, 6.881, 24.558], [2.644, 8.767, 20.374], [6.354, 3.385, 23.017], [10.169, 3.388, 24.554], [7.729, 3.392, 24.485], [1.109, 10.39, 23.025], [10.171, 6.892, 24.548], [9.653, 5.461, 19.583], [1.329, 10.367, 20.937], [3.323, 4.264, 16.407], [4.354, 8.242, 19.28], [7.886, 1.568, 20.33], [7.86, 5.092, 20.433], [2.481, 6.892, 24.507], [4.925, 3.379, 24.552], [1.111, 3.391, 23.034], [2.549, 5.018, 20.34], [1.258, 3.41, 20.52], [10.494, 5.139, 22.739], [4.644, 4.165, 14.891], [2.518, 8.637, 22.545], [3.808, 10.529, 20.23], [9.618, 8.131, 20.024], [6.523, 10.41, 20.926], [7.766, 8.639, 22.54], [10.392, 7.157, 18.537], [10.492, 8.641, 22.733], [1.138, 2.869, 17.257], [2.521, 5.142, 22.552], [9.024, 8.64, 24.122], [3.773, 1.632, 24.13], [2.661, 1.579, 20.428], [6.898, 6.876, 20.855], [7.767, 5.147, 22.536], [7.606, 5.346, 16.843], [4.924, 10.382, 24.555], [1.87, 6.855, 20.854], [10.17, 10.39, 24.548], [9.02, 1.64, 24.119], [7.764, 1.64, 22.533], [8.942, 3.314, 20.516], [1.413, 8.654, 18.858], [10.493, 1.643, 22.735], [5.238, 1.633, 22.733], [7.118, 9.207, 18.694], [6.377, 1.756, 18.906], [5.243, 5.136, 22.742], [3.773, 8.631, 24.13], [6.454, 3.476, 20.891], [10.205, 3.5, 18.891], [9.021, 5.139, 24.122], [10.375, 10.201, 19.151], [6.355, 10.385, 23.022], [3.815, 3.319, 20.592], [5.698, 9.968, 16.552], [3.276, 7.01, 17.071], [2.517, 1.644, 22.545], [5.241, 8.633, 22.74], [9.184, 0.283, 12.449], [7.731, 6.891, 24.501], [8.731, 6.869, 17.563], [1.112, 6.89, 23.03], [6.36, 6.886, 23.027], [3.776, 5.133, 24.135], [5.307, 3.43, 19.19], [9.059, 3.652, 14.2], [6.122, 6.906, 17.331], [10.643, 0.196, 14.818], [9.022, 10.435, 20.65], [7.01, 7.947, 12.745], [7.832, 10.014, 14.896], [9.422, 1.588, 18.814], [1.502, 5.387, 18.524], [1.526, 0.982, 18.782], [0.879, 5.731, 15.915], [8.512, 5.713, 12.582], [5.556, 4.695, 13.122], [7.748, 6.679, 15.195], [10.578, 0.303, 11.403], [8.256, 7.133, 13.593], [5.36, 10.334, 18.627], [4.636, 6.898, 18.188], [6.878, 4.69, 18.703], [0.21, 3.774, 15.5], [9.228, 4.093, 17.172], [6.269, 0.528, 12.293], [2.083, 8.565, 14.883], [4.243, 5.406, 19.153], [2.748, 0.519, 13.669], [7.667, 8.651, 16.756], [5.765, 2.718, 12.381], [5.297, 6.791, 12.599], [9.664, 8.197, 13.756], [4.609, 8.683, 13.966], [5.133, 2.242, 14.317], [1.744, 2.958, 14.202], [1.823, 10.282, 14.992], [5.678, 10.471, 14.539], [2.298, 5.577, 16.878], [9.292, 9.899, 13.982], [6.12, 4.279, 16.053]]}, "run_times": ["melt and quench of 2 cells with the learned potential PET-MAD, 64 runs (177 atoms): 4,263 to 6,006 s each on 4 vCPUs (AMD EPYC).", "r²SCAN relaxation, 127 runs (177 atoms): 154 to 1,325 s each on 16 vCPUs (AMD EPYC, Intel Xeon).", "HSE06 single point, 4 runs (177 atoms): 616 to 988 s each on 16 vCPUs (AMD EPYC, Intel Xeon).", "r²SCAN relaxation (177 atoms): 655 s on 16 vCPUs (Intel Xeon)."]}